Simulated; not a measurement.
{"formula": "NpPS", "space_group": "Cm", "property": "orbital make-up of the electronic states", "method": {"name": "r²SCAN, with Löwdin's projections of the states", "program": "our DFT code", "known_error": "In our tests on 61 crystals, our DFT code and VASP agreed within 0.05 eV on a centre and 1 point on a share nine times in ten, but another choice of orbitals often changes a share by 10 to 60% of itself, and typically moves a centre by 0.1 eV, or by 0.3 for an early metal's d and 0.7 for a metal's p."}, "notes": ["Our DFT code projects the states on free atoms' orbitals, made orthogonal by Löwdin's method, and our own script averages over energy, so counts and shares are approximate.", "A shell's centre is the mean energy of the middle 80% of its filled states, over all its element's atoms, and its marks are the means around their 10% and 90% points. Its count includes its share of the bonds, so a formally empty shell has one too.", "Energies are from the Fermi level, and states are counted down to −12 eV, or −17 for Np 6d, P 3p and S 3p. A shell may have gaps between its marks, so its centre is a mean and needn't be a level. Weight in a distant band can pull a mark far out, and the centre too.", "In reality the 5f states of Np are much changed by spin–orbit coupling and by correlation, which are left out, so their figures are only a rough guide.", "Densities of states are of both spins, and are converged to about 5%, except beside narrow peaks and in dips. Those at the Fermi level are averaged over about 0.1 eV, so beside a steep edge they take in its tail.", "The rest of the states lies in shells that aren't named, such as most elements' outer s, or in no orbital, as between the atoms. Most metals' empty p shells aren't projected on, so their neighbours' counts and shares take in part of that weight.", "The d shell of Np is wide enough to take in part of the neighbours' states, so its weight in the filled states and at the Fermi level can be too high.", "The remaining notes are on the crystal's structure and ground state.", "The crystal's structure is within 0.1 Å of space group Imm2.", "A partly filled 5f shell has several states in r²SCAN, and a calculation can end in one that is up to 0.1 eV per atom above the lowest, with another gap and another ranking of the magnetic orders. In our tests, r²SCAN's volumes for metals with moments on uranium, plutonium or americium ran from 6% too small to 15% too large. An order of the 5f electrons can distort a crystal far more here than it really does: in our tests it strained a cubic one by 3.5%.", "The ground state's moments on neptunium are the spins alone, without the orbital moments that spin–orbit coupling brings. The real moments on neptunium, and their order, may be quite different, and in many such metals they vanish.", "DFT can miss strong correlation in the 5f bands of neptunium, so the real states at the Fermi level may be quite different.", "r²SCAN can give a metal moments that are too large, or that the real one lacks, and can choose the wrong order."], "caution": "The crystal's structure or ground state is in some doubt; see the notes after the results.", "values": {"filled_shells": {"Np 6d": {"electrons_per_atom": 2.2, "centre_eV": null, "lower_mark_eV": null, "upper_mark_eV": -1.4}, "Np 5f": {"electrons_per_atom": 4.2, "centre_eV": -0.68, "lower_mark_eV": -2.2, "upper_mark_eV": -0.3}, "P 3p": {"electrons_per_atom": 3.3, "centre_eV": -3.6, "lower_mark_eV": null, "upper_mark_eV": -1.5}, "S 3p": {"electrons_per_atom": 4.4, "centre_eV": -3.57, "lower_mark_eV": -5.1, "upper_mark_eV": -2.2}}, "states_at_the_fermi_level_per_eV_per_atom": 0.17, "mean_states_per_eV_per_atom_in_ranges_from_the_fermi_level": {"−1.5 to 0 eV": 0.95, "−0.3 to 0 eV": 0.31, "0 to 0.3 eV": 0.11, "0 to 1.5 eV": 0.53}, "shares_at_the_fermi_level_percent": {"Np 5f": 62, "P 3p": 17, "Np 6d": 8, "S 3p": 6, "the rest": 7}, "states_at_the_fermi_level_per_eV_per_atom_of_its_element": {"Np 6d": 0.041, "Np 5f": 0.31, "P 3p": 0.085, "S 3p": 0.032}}, "structure": {"cell": {"a": 17.183, "b": 3.764, "c": 3.922, "beta": 103.13}, "sites": [["Np", "2a", 0, 0, 0], ["Np", "2a", 0.2785, 0, 0.2812], ["P", "2a", 0.1379, 0, 0.665], ["P", "2a", 0.6406, 0, 0.0306], ["S", "2a", 0.454, 0, 0.4505], ["S", "2a", 0.8253, 0, 0.8208]], "relaxed_in": "r²SCAN", "starting_structure": "a calculated one from the Open Quantum Materials Database"}, "ground_state": {"method": "r²SCAN", "program": "our DFT code", "energy_above_hull_meV_per_atom": 17, "magnetic_order": "ferrimagnetic", "kind_of_order_is_decided_in_this_method": false}, "notes_on_the_results": {"notes": ["Part of Np 6d lies far down, among the s bands, which pull its lower mark down to −12.7 eV, and can pull its centre too, which comes out at −4.78 eV, so neither is given as a value.", "Part of P 3p lies far down, among the s bands, which pull its lower mark down to −7.9 eV, so that isn't given as a value.", "Within 1.5 eV of the Fermi level the density of states, per eV and atom and averaged over about 0.1 eV, is highest (2.72) at −0.70 eV. It stays above half of that from −0.83 to −0.33 eV. Unaveraged, it is under 0.002, as in a gap or a very light band, from about −1.17 to −0.92 eV.", "The remaining notes are on the crystal's structure and ground state.", "The crystal's relaxation began in space group I4/mmm with 6 atoms in the primitive cell, and didn't keep that symmetry.", "The crystal lies 17 meV per atom above another structure of this formula, one built by analogy with a form of CePS, in space group I4mm.", "Its opposed Np moments are equal, as in an antiferromagnet, and it counts as ferrimagnetic only because no symmetry relates their sites.", "Against the structure on which the magnetic orders were first compared, the lowest one's relaxation strains the crystal by up to 3.4% and shifts atoms by up to 0.36 Å.", "Spin–orbit coupling takes the ground state's density of states at the Fermi level from 0.17 to 0.22 per eV per atom."]}, "run_times": {"this_property": ["Our DFT code, r²SCAN single point with density of states (12 atoms, 500 k-points, 2,916-point k-mesh for the density of states, spin-polarised): 8.3 min on 16 vCPUs (Intel Xeon)."]}}